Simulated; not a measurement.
{"formula": "Y2Se3", "space_group": "Fddd", "property": "point defect", "of": {"defect": "Zr on Y's site", "site": ["Y", "16g", 0.125, 0.125, 0.0409]}, "method": {"name": "HSE06 supercell at one k-point, with the atoms held where r²SCAN+rVV10 left them after a search in PBEsol, and corrected for its size", "program": "VASP 6.6.1, with our DFT code for the band gap and the permittivities, and pydefect 0.10.1 for the correction"}, "notes": ["Charges from +1 to −1 were calculated, in a supercell of 60 atoms whose images lie 11.5 Å apart. There, at one mean-value k-point, away from Γ, VASP relaxed twelve defect structures with PBEsol, and then, with r²SCAN+rVV10, the best at each charge that the defect held. A relaxation stops, often at its first step in the second functional, once it is predicted to gain under 4 meV more in the first or 8 meV in the second, and that gain is counted. One that runs out of steps may have up to 50 meV left. The size correction (after Kumagai and Oba) uses a static permittivity of 14.3 to 15.1 by axis. Of two sites it is on the one that is lowest at a charge of +1, by 0.18 eV in PBEsol. Its other charges were started only there, and on another site its levels may differ.", "VASP then ran HSE06 on four of the defect's structures and on the perfect cell, with the atoms held. Those are the states that were stable in r²SCAN or might become so, with any other spin that lay lowest in PBEsol but that neither of the two could hold, and the hybrid hasn't tested any other charge. The valence-band top is the perfect cell's highest level, moved by r²SCAN's step from its k-point to the true top, and the gap of 2.1 eV is HSE06's by our DFT code.", "Where Zr has a partly filled d or f shell, its levels are less sure, since its structures and spins come from semilocal functionals, and a hybrid too can misplace such a shell.", "Only the nearest neighbours are listed, so longer bonds may be left out.", "The remaining notes are on the crystal's structure and ground state.", "The gap in r²SCAN+rVV10 is typically 20 to 30% too narrow, by our tests."], "values": {"host_band_gap_eV": 2.07, "stable_charges": [1, 0], "further_charges_may_be_stable": true, "transition_levels": [{"charges": "+1/0", "above_valence_band_eV": 1.9, "below_conduction_band_eV": 0.17}]}, "structure": {"origin_choice": 2, "cell": {"a": 8.176, "b": 11.46, "c": 24.404}, "sites": [["Y", "16g", 0.125, 0.125, 0.0409], ["Y", "16g", 0.125, 0.125, 0.3779], ["Se", "16e", 0.368, 0.125, 0.125], ["Se", "32h", 0.1178, 0.3729, 0.2063]], "relaxed_in": "r²SCAN+rVV10", "starting_structure": "a calculated one from the Materials Project"}, "ground_state": {"method": "r²SCAN+rVV10", "program": "our DFT code", "energy_above_hull_meV_per_atom": 0, "magnetic_order": "none"}, "notes_on_the_results": {"notes": ["As the Fermi level rises through the gap, the defect's charge goes from +1 to 0. (+1/0) lies 1.90 eV above the valence-band top and 0.17 eV below the conduction-band bottom. No negative state was found to be stable in the gap (but no starting structure put a second electron into the first one's distortion).", "Counting from the valence-band top, the study from r²SCAN+rVV10's energies, in the same gap, has (+1/0) at 1.78 eV. That study's energy at a charge of 0 isn't plain r²SCAN's, whose self-interaction tends to spread a carrier. The trapped electron's energy is taken from its orbital, as calculated in the same structure without that carrier. Not all of that study's levels are settled.", "At a charge of +1, it has 6 Se at 2.71 to 2.75 Å, where Y had 6 Se at 2.85 Å. At a charge of 0, with one unpaired electron and 70% of the atoms' spin on one Zr, it has 6 Se at 2.73 to 2.82 Å, where Y had 6 Se at 2.85 Å."], "on_the_method": {"known_error": "Twenty donors' levels were 0.13 eV from measured ones on average, but the eight deeper than 0.1 eV were 0.3 off and the worst 1.2."}}, "run_times": {"this_property": ["Our DFT code, r²SCAN single point (20 atoms, 25 k-points): 19 s on 4 vCPUs (AMD EPYC).", "Our DFT code, r²SCAN single point (20 atoms, 96 k-points): 13 s on 16 vCPUs (AMD EPYC).", "Our DFT code, r²SCAN single point with band energies (20 atoms, 25 k-points, bands at 33 k-points): 14 s on 16 vCPUs (AMD EPYC).", "Our DFT code, r²SCAN single point with band energies (20 atoms, 25 k-points, bands at 8 k-points): 22 s on 4 vCPUs (AMD EPYC).", "Our DFT code, HSE06 single point with band energies (20 atoms, 25 k-points, bands at 1 k-point): 2.8 min on 32 vCPUs (AMD EPYC).", "Our DFT code, r²SCAN single point with band energies (20 atoms, 32 k-points, bands at 4 k-points): 20 s on 4 vCPUs (AMD EPYC).", "Our DFT code, r²SCAN DFPT Γ-point phonons, permittivity and Born charges with their ground state (20 atoms, 32 k-points, further k-points of its own for the field's response): 2.4 min on 16 vCPUs (AMD EPYC).", "pydefect, finite-size charge corrections, 21 runs: 2 to 4 s each on 4 vCPUs (AMD EPYC), summing to 51 s.", "Its runs, timed or not, include those on the perfect crystal, and the semilocal search for the defect's structures."]}}